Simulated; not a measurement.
{"title": "Diffusion of Au through ordered TiTaN₂, by N vacancies", "series": ["Au in conducting nitrides, on a non-metal's site", "Guests in ordered TiTaN₂, on the N site"], "method": "Plane-wave PAW DFT in our DFT code, in a neutral periodic cell of the ideal crystal, of fixed size, at 0 K, with no zero-point energy or spin–orbit coupling. The learned potential PET-OMat-S 1.0 proposed starting structures, and gives none of the values. r²SCAN relaxed them with quicker settings: a 2×2×2 k-mesh, a smearing of 0.2 eV, coarser grids, larger cores for a host's late metals, and plane waves that fade out around 390 eV. r²SCAN's energies are single points at those structures, on a 6×6×6 mesh (interpolated from a coarser one) with that cutoff at 510 eV and a search for lower electronic and magnetic states, and are extrapolated from a smearing of 0.1 eV to none. PBEsol, RPBE and optB86b-vdW gave single points on the coarse mesh, with spin only where r²SCAN has moments and with those structures stretched to each one's own lattice, and take r²SCAN's correction for the mesh. Tantalum has 13 valence electrons.", "search": "The potential found 22 forms and tried 121 paths between them. r²SCAN then made 20 relaxations, screened the saddles that could matter by single points, and made 23 climbing-image elastic bands, from bent starts. No saddle's vibrations were calculated. The search allows one vacancy, within 5.5 Å of the guest, and at most one host atom on a wrong site, so it leaves out clusters of vacancies. This is diffusion through the perfect lattice, while in a real film grain boundaries are often much faster.", "definitions": "The migration barrier is the highest saddle of the lowest path found on which the guest can travel without end, over the defect's lowest form. The pair has to travel as a whole, so the vacancy must also get round the guest, or leave it and come back. A binding energy is positive where the two attract. The activation energies are the highest saddle over the lone guest on its site, with and without the cost of making the vacancy, and hold at low temperature while few guests are paired. But where a vacancy costs less than the binding energy, most guests on these sites are paired in equilibrium, so the one with equilibrium vacancies counts from the pair, and equals the migration barrier. Clusters aren't allowed for. A guest that prefers another sort of site has to pay that difference too. A removed host atom joins its own pure element (hexagonal close-packed Ti; body-centred cubic Ta; N₂ gas), so energies for different sites aren't for one equilibrium. A relaxation volume is by how much the defect would swell the crystal at a fixed shape (which the bulk modulus also assumes), and directions are on the conventional cell's three axes.", "known_errors": "Against measurements, the main method's activation energies with equilibrium vacancies, taken at a pure element's chemical potential or midway between the two and not at these records' narrower limits, were 51% off on average (2.25 eV, and at worst 101% too high, for Mo in MoSi₂) for 10 cases in TiC, ZrC, NbC, NiAl, MoSi₂, TiSi₂, CoSi₂ and TiN, and 9 were too high. That misses our mark for the values. The other functionals erred alike. The cell's size and the search's limits explain a part. The rest, which wasn't tested, is probably that real samples are off stoichiometry, and diffuse by clusters of defects or along boundaries. So diffusion in a real film may be many decades faster. The barrier wasn't checked apart from the other terms. In tests, a final mesh 1.6 times as dense moved 9 barriers by 0.01 eV on average (0.4% of their size, and 0.03 eV at most), and 21 vacancies' formation energies by 0.03 eV on average (1.4% of their size, and 0.13 eV at most). Cells of twice the size moved 14 barriers by 0.09 eV on average (3.0% of their size, and 0.39 eV at most), and 12 vacancies' formation energies by 0.07 eV on average (2.3% of their size, and 0.29 eV at most). VASP in our DFT code's place moved 7 barriers by 0.01 eV on average (0.3% of their size, and 0.02 eV at most), and 4 vacancies' formation energies by 0.01 eV on average (0.3% of their size, and 0.02 eV at most). The search can miss a lower path or form. Of 53 routes that a test searched again, twice as hard and with other potentials, 4 ended with a saddle or a resting form over 0.1 eV lower, and 2 with one that much higher, by up to 23% of the barrier. Binding energies are less sure in proportion. The denser mesh moved 7 of them by 0.03 eV on average (9% of their size, and 0.06 eV at most), and the larger cells moved 10 by 0.04 eV (10%, and 0.14 eV at most).", "host": {"name": "ordered TiTaN₂", "structure": "rock salt with its two metals in the γ-LiFeO₂ order, as a model of the random alloy", "space_group": "I4_1/amd (141)", "r²SCAN lattice constants, Å": [4.319, 4.319, 8.647], "r²SCAN bulk modulus, GPa": 322, "supercell": "128 sites, at least 12.22 Å from their images", "formation energy, eV per atom": {"r²SCAN": -1.5, "PBEsol": -1.53, "RPBE": -1.12, "optB86b-vdW": -1.53}, "r²SCAN mean Bader charges, e": {"Ti": 1.74, "Ta": 2.06, "N": -1.9}}, "values": {"migration barrier, eV": {"r²SCAN": 2.84, "PBEsol": 2.94, "RPBE": 2.57, "optB86b-vdW": 2.91}, "vacancy's formation energy, eV": {"against pure N": {"r²SCAN": 1.84, "PBEsol": 2.62, "RPBE": 1.51, "optB86b-vdW": 2.46}}, "activation energy with equilibrium vacancies, eV": {"against pure N": {"r²SCAN": 4.41, "PBEsol": 4.84, "RPBE": 3.62, "optB86b-vdW": 4.77}}, "binding energy of the lowest pair, eV": {"r²SCAN": 0.27, "PBEsol": 0.72, "RPBE": 0.45, "optB86b-vdW": 0.59}, "activation energy at a fixed concentration of vacancies, eV": {"r²SCAN": 2.57, "PBEsol": 2.22, "RPBE": 2.12, "optB86b-vdW": 2.32}, "r²SCAN binding energy of a pair 5.29 Å apart, partly with the quicker settings, eV": -0.11, "the path's highest hop that moves the guest": {"in which": "the guest moves 2.29 Å", "its top over the lowest pair, eV": {"r²SCAN": 2.16, "PBEsol": 2.37, "RPBE": 2.11, "optB86b-vdW": 2.34}}, "directions": "That barrier is for travel along [0 1 0] or any equivalent. A vacancy that goes further than 5.5 Å from the guest wasn't tried, and might open more directions at that barrier.", "migration barrier in all three dimensions (an upper bound), eV": {"r²SCAN": 2.89, "PBEsol": 3.03, "RPBE": 2.66, "optB86b-vdW": 2.97}, "agreement": "r²SCAN, PBEsol, RPBE and optB86b-vdW put the migration barrier from 2.57 to 2.94 eV, a spread of 13% of r²SCAN's value."}, "rates": {"about": "Each is log₁₀ of a rate in s⁻¹, as ν exp(−E/kT) with that functional's energy. ν is 16 THz, the frequency in a sine-shaped well of the limiting hop's r²SCAN height, length and mass. That leaves out the entropy and the number of equivalent hops, which can add two or more decades, and an error of 0.1 eV is 0.75 decades at 400 °C.", "one pair's passages over the highest saddle": {"100 °C": {"r²SCAN": -25.1, "PBEsol": -26.5, "RPBE": -21.5, "optB86b-vdW": -26.1}, "400 °C": {"r²SCAN": -8.0, "PBEsol": -8.8, "RPBE": -6.0, "optB86b-vdW": -8.6}, "800 °C": {"r²SCAN": -0.1, "PBEsol": -0.6, "RPBE": 1.2, "optB86b-vdW": -0.4}}}, "the lowest form, in r²SCAN": {"form": "The guest is on a site of N, 0.12 Å from its centre. Empty site: N (4.2 Å from the guest).", "guest's nearest atoms' distances, Å": {"Ti": [2.39, 2.45, 2.45], "Ta": [2.5, 2.52, 2.54], "N": [2.92, 2.92, 2.96, 3.03, 3.03, 3.07]}, "guest's Bader charge, e": -1.07, "guest's Bader volume, Å³": 18.4, "guest's moment, μB": 0.0, "relaxation volume, Å³": 14.2, "atoms around the guest (x y z from it, Å)": "Ti -0.15 0.00 2.38; Ti -0.06 -2.44 -0.20; Ti -0.06 2.44 -0.20; Ta 2.49 0.00 -0.14; Ta -2.51 0.00 -0.23; Ta -0.03 0.00 -2.54; N -0.05 -2.13 1.99; N -0.05 2.13 1.99; N 2.10 0.00 2.09; N 2.12 -2.16 -0.13; N 2.12 2.16 -0.13; N -2.28 0.00 2.04; N -2.26 -2.14 -0.11; N -2.25 2.14 -0.11; N -0.08 -2.15 -2.26; N -0.08 2.15 -2.26; N 2.13 0.00 -2.30; N -2.22 0.00 -2.33"}, "the highest saddle, in r²SCAN": {"on a hop in which": "an atom of N moves 1.78 Å", "that atom's nearest atoms' distances, Å": {"Ti": [1.89], "Ta": [1.94, 2.08]}, "guest's nearest atoms' distances, Å": {"Ti": [2.39, 2.44, 2.53], "N": [2.47, 2.93, 3.04, 3.04, 3.09, 3.1], "Ta": [2.47, 2.56, 2.68]}, "guest's Bader charge, e": -1.15, "guest's Bader volume, Å³": 19.1, "guest's moment, μB": 0.0, "relaxation volume, Å³": 21.4, "atoms around the guest (x y z from it, Å)": "Ti 0.44 0.45 2.31; Ti 0.09 -2.39 -0.50; N -0.56 -1.14 2.12; Ta -2.41 0.22 -0.50; Ti 0.23 2.49 -0.39; Ta 2.53 0.01 -0.42; Ta 0.15 0.14 -2.67; N -2.10 -2.01 -0.40; N 0.16 2.40 1.86; N 2.40 0.15 1.87; N -2.04 2.29 -0.39; N 2.25 -2.09 -0.39; N 2.30 2.19 -0.38; N 0.11 -2.07 -2.50; N -2.01 0.08 -2.57; N 0.09 2.27 -2.46; N 2.26 0.12 -2.54; Ta 2.15 -2.06 1.79"}, "path": {"about": "Energies here are r²SCAN's with the quicker settings, over form A, which is the lowest with the final ones. These hops can be repeated without end, and each round advances the guest by 2.16 Å along [0 1 0] on average.", "forms": {"A": {"energy, eV": 0.0, "form": "The guest is on a site of N, 0.12 Å from its centre. Empty site: N (4.2 Å from the guest)."}, "B": {"energy, eV": 0.15, "form": "The guest is on a site of N, 0.36 Å from its centre. Empty site: N (2.7 Å from the guest)."}, "C": {"energy, eV": 2.42, "form": "The guest is on a site of N, 0.47 Å from its centre. Empty or shared sites: N (2.6 Å from the guest), N (2.7 Å from the guest). An atom of N (2.7 Å from the guest) lies off the sites, 1.9 Å from an atom of Ti."}, "D": {"energy, eV": 0.33, "form": "The guest is on a site of N, 0.29 Å from its centre. Empty site: N (2.8 Å from the guest)."}}, "hops": [{"from": "B", "to": "C", "in which": "an atom of N moves 1.62 Å", "top, eV": 2.7}, {"from": "C", "to": "D", "in which": "an atom of N moves 1.78 Å", "top, eV": 2.79}, {"from": "D", "to": "C", "in which": "an atom of N moves 1.78 Å", "top, eV": 2.79}, {"from": "C", "to": "B", "in which": "an atom of N moves 1.62 Å", "top, eV": 2.7}, {"from": "B", "to": "B", "in which": "the guest moves 2.29 Å", "top, eV": 2.15}]}, "run_times": ["r²SCAN relaxation of the perfect supercell, in our DFT code (128 atoms): 82 s on 16 vCPUs (AMD EPYC).", "r²SCAN single points at the full cutoff, on the fine mesh with a search for lower electronic states, and on the coarse mesh, in our DFT code, 10 runs (127 to 128 atoms): 515 to 1,702 s each on 32 vCPUs (AMD EPYC, AMD EPYC 9755).", "single points in PBEsol, RPBE, optB86b-vdW, in our DFT code, 4 runs (127 to 128 atoms): 118 to 1,926 s each on 8 vCPUs (AMD EPYC, Intel Xeon).", "relaxations of a reference crystal or molecule in each functional, in our DFT code, 10 runs (1 to 8 atoms): 5 to 110 s each on 8 vCPUs (AMD EPYC, Intel Xeon).", "a search for forms and paths with the learned potential PET-OMat-S 1.0, which only proposes structures (127 atoms): 2,564 s on 8 vCPUs (Intel Xeon).", "a stretch of the search for the lowest path, which is many r²SCAN relaxations and elastic bands, in our DFT code, 7 runs (127 atoms): 2,037 to 3,398 s each on 16 vCPUs (AMD EPYC, Intel Xeon).", "a search for single sites' forms with the learned potential PET-OMat-S 1.0, which only proposes structures, 2 runs (127 to 128 atoms): 109 to 426 s each on 4 vCPUs (AMD EPYC).", "r²SCAN relaxations of one site, in our DFT code, 2 runs (127 to 128 atoms): 225 to 265 s each on 8 vCPUs (AMD EPYC, Intel Xeon)."]}